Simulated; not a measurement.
{"formula": "Ti3GaC2", "space_group": "P6_3/mmc", "property": "barrier to an atom's migration", "of": {"atom": "Ti", "mechanism": "vacancy", "path": "the easiest"}, "method": {"name": "r²SCAN in a supercell, on paths from nudged elastic bands in the learned potential PET-MAD", "program": "The DFT code, with UPET 0.3.1 and ASE 3.30 for the paths"}, "notes": ["The barrier is the least energy, above the lowest form of one isolated vacancy, at which the hops that were found join into an endless path. The energy to make the vacancy, its binding to other defects, and zero-point motion are left out.", "The supercell has 108 atoms and repeats every 9.2 Å, with the crystal's lattice held. The vacancy is neutral, since the crystal is a metal.", "The potential's own values and the size corrections come from structures that the learned potential PET-MAD relaxed and DFT didn't. The potential was trained on r²SCAN.", "Only hops between Ti's own sites were tried, though in an alloy a path through another element's may be lower.", "Each energy has its own size correction, for the strain between the defect and its periodic copies, which the potential finds in a cell of 324 atoms.", "An element's sites are numbered in the order in which the structure lists them.", "Fixed settings of the search for hops, unless a run says otherwise: BFGS relaxes the defect's forms to 0.015 eV/Å or for 150 steps, whichever comes first. A band starts with 5 to 9 images between its ends, and has springs of 1 eV/Å² and the improved tangent. FIRE moves it to 0.3 eV/Å or for 25 steps, and then, with its top image climbing and looser limits for the others, to 0.04 eV/Å or for 80 steps. A band that passes a resting place is split there. A top image that hasn't settled is then moved on its own, by BFGS. A hop is given up if its ends relax to other places, if over 0.12 eV/Å is left on its top image, or if an atom jumps over 2.2 Å between images. In a larger cell BFGS relaxes each form and saddle to 0.01 eV/Å or for 110 steps, with a saddle kept from moving along its band. Any band still running 120 minutes into the search is stopped, and so is any relaxation at 180 minutes.", "Fixed settings of DFT's correction of a hop: it takes up to 10 quasi-Newton steps, which start from the potential's force constants and move no atom over 0.2 Å. They end once the next is predicted to change the energy by under 0.02 eV, or 0.06 after the last that is allowed, and that change is added. A saddle whose first forces reach 0.15 eV/Å (rms) is also tested by a step off it, if any step is left."], "caution": "Some of these results are doubtful; see the notes after them.", "values": {"barrier_eV": 3.5, "path_crosses_the_crystal": "in the ab plane", "hops_calculated_in_DFT": [{"between": "Ti2 and Ti2", "length_Å": 3.08, "direction": "along a", "saddle_above_the_lowest_form_eV": 3.5}], "neighbours_of_the_moving_atom": {"at_the_limiting_saddle": "1 C at 1.86 Å, 2 more C at 2.51 Å and 1 Ga at 2.54 Å", "nearest_other_atom_there": "Ti at 2.68 Å", "nearest_C_there_had_they_not_moved": "1.60 Å", "nearest_C_when_it_is_on_its_lattice_site": "3 at 2.07 Å"}, "size_correction_in_the_barrier_eV": -0.06, "by_the_learned_potential_alone": {"barrier_eV": 3.2, "energies_along_the_limiting_hop_without_size_correction_eV": [0.0, 0.67, 2.45, 3.25, 2.49, 0.65, 0.0], "limiting_hop_bows_by_Å": 0.3}}, "structure": {"cell": {"a": 3.078, "c": 18.25}, "sites": [["Ti", "2a", 0, 0, 0], ["Ti", "4f", "1/3", "2/3", 0.1296], ["Ga", "2b", 0, 0, 0.25], ["C", "4f", "1/3", "2/3", 0.5709]], "relaxed_in": "r²SCAN", "starting_structure": "a calculated one from the Materials Cloud three-dimensional crystals database, as copied in the data set Massive Atomic Diversity"}, "ground_state": {"method": "r²SCAN", "program": "dft", "energy_above_hull_meV_per_atom": 0, "magnetic_order": "none"}, "notes_on_the_results": {"notes": ["As the potential relaxes it, without DFT, the vacancy is lowest at Ti2. It is 1.98 eV higher at Ti1.", "On the potential's vacancy and saddle, r²SCAN found forces of 0.12 eV/Å (rms). Relaxing them in r²SCAN moved atoms by up to 0.15 Å. That took 2 steps for the vacancy and 1 step for the saddle.", "No barrier is given for all three directions, since the lowest path that was found between Ti's own sites needs a hop of 4.40 Å, while Ga's lie 2.83 Å from them, so that a cycle of jumps through those, which isn't tried, may be lower.", "The potential's own barrier is rough, as any over 3 eV is, since a potential learns few cells that are so squeezed.", "In the supercell the potential has 3.25 eV for the saddle that limits its own easiest path, and on the same structures, with no atom moved, a second potential, PET-OMat, has 3.32 eV.", "The search follows a limited number of forms and hops, and can miss a lower path. Of 6 candidate hops, 3 were followed to a saddle."]}, "run_times": {"this_property": ["The learned potential PET-MAD, relaxations and nudged elastic bands for a vacancy's hops (107 atoms, at least 3 paths, minima and saddles relaxed again with 323 atoms): 3.6 min on 16 vCPUs (AMD EPYC).", "The learned potential PET-MAD, finite-difference Hessian to precondition DFT's steps, 2 runs (107 atoms): 78 to 83 s each on 4 vCPUs (Intel Xeon).", "r²SCAN single point, 5 runs (107 atoms, 75 k-points): 1.7 to 4.8 min each on 16 vCPUs (AMD EPYC), summing to 16 min.", "Together these used 5.3 vCPU-hours."]}}